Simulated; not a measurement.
{"property": "core-level binding energies and their shifts (XPS)", "surface": "AlN(10-10), with one OH on each top Al and one H on each top N", "species": "What this step leaves on the surface.", "step": "First ligand exchange, on AlN(10-10), with one OH on each top Al and one H on each top N: Ti(NMe₂)₄ binds at O–H and loses NMe₂ as HNMe₂", "equation": "O–H* + Ti(NMe₂)₄ → O–Ti(NMe₂)₃* + HNMe₂", "notation": "A star marks what is bound to the surface. NMe₂ is dimethylamido.", "molecules": ["Ti(NMe₂)₄, tetrakis(dimethylamido)titanium (TDMAT)", "HNMe₂, dimethylamine"], "structure_from": "r²SCAN+rVV10 in our DFT code relaxed it, after a search with a learned potential. In that functional the step's energy is -1.42 eV, where a negative one is downhill. That doesn't show that the step occurs, and the product may have lower forms.", "series": ["Core levels after a step on several surfaces: Ti(NMe₂)₄ binds at X–H and loses NMe₂ as HNMe₂, changing the surface", "Core levels after a step on AlN(10-10), with one OH on each top Al and one H on each top N: M(NMe₂)₄ binds at O–H and loses NMe₂ as HNMe₂, changing the central atom M", "Core levels after a step on AlN(10-10), with one OH on each top Al and one H on each top N: TiL₄ binds at O–H and loses L as HL, changing the ligand L"], "slab": "The slab was cut from the bulk crystal, with 4 bilayers and the same ending on its back. That and the lowest 2 bilayers are held. The best arrangements from annealing with the learned potential PET-MAD-S were at most 0.01 eV lower in DFT. Here its cell has 48 Al, 51 N, 12 O, 41 H, Ti and 6 C in all, on 0.93 nm², which makes 1.08 of the added species per nm². The clean face is metastable, as a rearranged form of a slab of 132 atoms lies about 1.3 eV lower in r²SCAN+rVV10.", "definition": "A binding energy is the energy that takes one electron out of that atom's core shell, with the other electrons relaxed and the nuclei held, as in the main line of an X-ray photoelectron spectrum (XPS). It counts from the clean face's vacuum level, with the substrate's own lines held where they are on the clean face, as spectra are aligned in practice. A measured spectrum counts from the sample's Fermi level, and so lies several eV lower, so it's the distances between the lines here, the substrate's included, that compare with one. A shift is this line less the other, so that a positive one is a higher binding energy. Its initial-state part is the change in the depth of the shell's Kohn–Sham level without a hole, and its final-state part is the rest, which is negative where the hole is better screened. Satellites, multiplets and vibrations are left out.", "method": "Plane-wave PAW DFT in VASP 6.6.1, in r²SCAN, HSE06 and PBEsol, all on that one structure, with a cutoff of 450 eV, real-space projectors, Gaussian smearing of 0.05 eV, the Γ point, and the Coulomb kernel cut off across the vacuum. The PAW files are Al_GW, N_GW, O, H, Ti_sv and C. Each energy is the difference of two self-consistent total energies, with and without the hole (ΔSCF). The hole is spherical and has no spin, and the rest of the core is frozen. The runs have no spin. The electron leaves the slab. Our own classical correction turns the thin slab, with a hole in every cell, into a thick solid with one hole. It treats the hole as a charge in a layered dielectric (after Komsa and Pasquarello, Phys. Rev. Lett. 110, 095505, 2013), whose permittivity is the slab's own answer to a field in r²SCAN. With a hole the bands' fillings are held, with few or no empty bands, so VASP's warnings of too few bands and of their order are expected. The energy is minimised until a step gains under 3 meV, or for at most 16 steps (twice, if those still gain over 30), in PBEsol from the ground state's orbitals, and then in each other functional from the last one's. That aims at the state which grows out of the ground state, though where the hole pulls an empty level down, electrons can drift into it. Charges are Bader's, from critic2, and count the hole's own. They're only a rough guide to a shift, since a hole makes its atom's basin swell, and the border between two atoms of one element moves easily. So a species' gain of Bader electrons overstates what the hole draws from the slab, most of all where its atom is bonded to the surface. A bond here is a distance within about 0.4 Å of the sum of two covalent radii.", "scale": "The calculation gives only differences, so each functional is made to match one measured line of each element, which no shift depends on: Ti 2p3/2 at 453.8 eV from the Fermi level in titanium (as given by the X-Ray Data Booklet), with HSE06 made to match r²SCAN on TiCl4 gas instead; N 1s at 405.52 eV in NH3 gas (as given by Jana and Herbert, 2023); C 1s at 290.84 eV in CH4 gas (as given by Wang and Chong, 2025); O 1s at 539.9 eV in H2O gas (as given by Ozaki et al., 2016); Al 2p3/2 at 72.7 eV from the Fermi level in aluminium (as given by Preobrajenski et al., 2021), with HSE06 made to match r²SCAN on AlCl3 gas instead. ", "known_errors": "Our lab check was on OH, water and small molecules on oxides, half of them on TiO₂. r²SCAN missed 14 measured shifts between two lines of one element in one sample by 0.30 eV on average, or 11% of their mean size (HSE06 by 0.31 eV and PBEsol by 0.29 eV), and by 1.1 at most, and had the right sign in 14 of the 14 of 0.2 eV or more. It missed 4 distances between lines of unlike elements by 0.34 eV on average, or 0.16% (HSE06 by 0.26 eV and PBEsol by 0.53 eV), and by 0.5 at most. That met our own marks. It had no case like this one, with such a species on this sort of substrate, so these values' errors may be larger. A transition metal's own line in a compound is less sure: r²SCAN missed 6 measured shifts of Ti, Cr, Fe and Co between gases by 0.45 eV on average, or 18% (HSE06 by 0.30 eV). The scale of Ti and Al is set in a metallic crystal, and carries over to other materials less well. On such scales r²SCAN's binding energies of gases were off from measurements by -0.1 to +0.1 eV for Sn, -1.2 to -0.3 eV for Ti, -1.1 to -0.3 eV for Cr, +0.3 to +0.4 eV for Fe and +0.2 to +0.9 eV for Co (at most 0.3%), and no other element was tested. A distance between such a line and another element's has that error too, and shifts between like compounds should be surer. On the molecules by which we chose the PAW files, r²SCAN's shifts differed on average from those of all-electron PySCF, whose whole core relaxes, by 0.09 eV for Ti (3%; 3 molecules; 0.10 eV in the final-state part alone), 0.04 eV for N (1%; 8 molecules; 0.02 eV in the final-state part alone), 0.05 eV for C (1%; 10 molecules; 0.03 eV in the final-state part alone), 0.03 eV for O (2%; 8 molecules; 0.05 eV in the final-state part alone) and 0.15 eV for Al (6%; 6 molecules; 0.09 eV in the final-state part alone). In tests on a few insulators and semiconductors, a line moved by 0.03 eV on average and 0.16 at most with the holes twice as far apart, at the same coverage (21 holes, in PBEsol); by 0.03 eV on average and 0.10 at most with a thicker slab (9 holes, in PBEsol); by 0.01 eV on average and 0.08 at most with a finer k-mesh (15 holes, in PBEsol); by 0.03 eV on average and 0.13 at most with a cutoff of 600 eV and exact projectors (9 holes, in r²SCAN). Between our thin slabs of one compound, the distance of the substrate's own lines from each other varies by up to about 0.4 eV (0.7 in SrTiO₃). No shift of a surface species from a free molecule was checked against measurements, and such a one also has the error of the face's vacuum level. The lines are for this coverage, and include the field of the species in the other cells. In three PBEsol tests outside metals, a quarter of the coverage moved a line by 0.14 to 0.37 eV, or 14 to 27% of the species' change to the vacuum level. A line also depends on its structure: bonds 0.02 Å shorter moved one molecule's Hf 4f by 0.22 eV.", "doubts_on_the_structure": ["Each line's atom is described by its bonds in the structure that was used."], "substrate": {"about": "Its own lines are of a hole on one atom near the clean slab's middle, which is only 6 Å under its outermost atoms, moved by their initial-state shifts to the mean of that element's atoms there.", "binding_energy_eV": {"Al 2p3/2": {"r²SCAN": 78.35, "HSE06": 78.31, "PBEsol": 78.13}, "N 1s": {"r²SCAN": 401.78, "HSE06": 401.89, "PBEsol": 401.87}}, "electronic_permittivity_in_the_slab's_middle_in_r²SCAN": 4.1, "change_of_the_vacuum_level_from_the_clean_face's_in_r²SCAN_eV": -0.62}, "lines": [{"line": "Ti 2p3/2", "atom": "Ti1", "which_is": "Ti in C6H18N3Ti, bonded to 3 N, and to O of the surface", "atoms_like_it_with_itself": 1, "bond_lengths_ang": {"N": [1.89, 1.92, 1.94], "surface O": [1.8]}, "height_over_the_clean_face's_outermost_heavy_atom_ang": 1.8, "binding_energy_eV": {"r²SCAN": 461.07, "HSE06": 461.1, "PBEsol": 460.73}, "shifts": [{"from": "free Ti(NMe2)4's Ti bonded to 4 N", "eV": {"r²SCAN": 0.5, "HSE06": 0.54, "PBEsol": 0.43}, "initial-state_part_in_r²SCAN_eV": 1.12, "final-state_part_in_r²SCAN_eV": -0.62}], "in_r²SCAN": {"bader_charge_without_and_with_the_hole_e": [2.09, 1.83], "species'_gain_of_bader_electrons_with_the_hole": 0.3, "correction_for_the_hole's_images_already_included_eV": 4.24}}, {"line": "N 1s", "atom": "N2", "which_is": "N in C6H18N3Ti, bonded to 2 C and Ti", "atoms_like_it_with_itself": 3, "bond_lengths_ang": {"C": [1.45, 1.46], "Ti": [1.89]}, "height_over_the_clean_face's_outermost_heavy_atom_ang": 2.3, "binding_energy_eV": {"r²SCAN": 402.84, "HSE06": 402.91, "PBEsol": 402.94}, "shifts": [{"from": "the substrate's own line", "eV": {"r²SCAN": 1.06, "HSE06": 1.01, "PBEsol": 1.07}, "initial-state_part_in_r²SCAN_eV": 0.65, "final-state_part_in_r²SCAN_eV": 0.41}, {"from": "free Ti(NMe2)4's N bonded to 2 C and Ti", "eV": {"r²SCAN": 0.01, "HSE06": 0.01, "PBEsol": -0.06}, "initial-state_part_in_r²SCAN_eV": 0.81, "final-state_part_in_r²SCAN_eV": -0.8}], "in_r²SCAN": {"bader_charge_without_and_with_the_hole_e": [-1.28, -1.19], "species'_gain_of_bader_electrons_with_the_hole": 0.15, "range_of_the_like_atoms'_initial-state_shifts_from_this_one_eV": [-0.08, 0.11], "correction_for_the_hole's_images_already_included_eV": 4.27}}, {"line": "C 1s", "atom": "C3", "which_is": "C in C6H18N3Ti, bonded to 3 H and N", "atoms_like_it_with_itself": 6, "bond_lengths_ang": {"H": [1.09, 1.1, 1.1], "N": [1.45]}, "height_over_the_clean_face's_outermost_heavy_atom_ang": 3.3, "binding_energy_eV": {"r²SCAN": 290.66, "HSE06": 290.7, "PBEsol": 290.57}, "shifts": [{"from": "free Ti(NMe2)4's C bonded to 3 H and N (the mean of 8 such atoms, at 290.83 eV in r²SCAN, which lie from 290.77 to 290.88)", "eV": {"r²SCAN": -0.17, "HSE06": -0.15, "PBEsol": -0.23}, "initial-state_part_in_r²SCAN_eV": 0.58, "final-state_part_in_r²SCAN_eV": -0.75}], "in_r²SCAN": {"bader_charge_without_and_with_the_hole_e": [0.4, -0.75], "species'_gain_of_bader_electrons_with_the_hole": 0.12, "range_of_the_like_atoms'_initial-state_shifts_from_this_one_eV": [-0.14, 0.28], "correction_for_the_hole's_images_already_included_eV": 4.41}}, {"line": "O 1s", "atom": "O4", "which_is": "surface O bonded to Al, and to Ti of the species", "atoms_like_it_with_itself": 1, "bond_lengths_ang": {"Al": [1.72], "species Ti": [1.8]}, "height_over_the_clean_face's_outermost_heavy_atom_ang": 0.0, "binding_energy_eV": {"r²SCAN": 534.98, "HSE06": 534.96, "PBEsol": 535.01}, "in_r²SCAN": {"bader_charge_without_and_with_the_hole_e": [-1.39, -0.83], "correction_for_the_hole's_images_already_included_eV": 4.06}}], "agreement_of_the_functionals": {"shifts_whose_sign_they_agree_on": 3, "shifts_whose_sign_they_disagree_on": 0, "other_shifts_within_0.1_eV_of_zero_in_one_or_more": 1, "their_mean_span": "0.08 eV, or 19% of the shifts' mean size"}, "clean_face's_top_atoms'_binding_energies_in_r²SCAN_eV": ["O bonded to H and Al, 0.0 Å deep: 536.44", "N bonded to H and 3 Al, 1.7 Å deep: 402.84", "N bonded to 4 Al, 2.6 Å deep: 401.86"], "structure": {"about": "In Å, with z along the outward normal. The atoms with lines are numbered, and the rest of the species and the slab's nearest atoms follow.", "cell_ang": [[10.556, 0.0, 0.0], [-4.685, 8.773, 0.0], [0.0, 0.0, 28.0]], "atoms": ["Ti1 0.00 0.00 0.00", "N2 0.83 -1.61 0.56", "C3 2.14 1.57 1.52", "O4 -0.09 0.09 -1.79", "C 0.31 -2.82 1.15", "C 2.22 -1.73 0.14", "H 0.44 -3.68 0.47", "H 0.83 -3.06 2.09", "H -0.75 -2.72 1.36", "H 2.39 -2.59 -0.50", "H 2.89 -1.83 1.01", "H 2.54 -0.82 -0.39", "C -2.83 1.09 0.02", "N -1.83 0.19 0.55", "C -2.08 -0.15 1.94", "H -2.59 1.37 -1.00", "H -2.90 2.02 0.61", "H -3.83 0.63 0.02", "H -1.23 -0.70 2.37", "H -2.24 0.75 2.55", "H -2.97 -0.79 2.05", "C 0.53 2.85 0.27", "N 1.05 1.53 0.57", "H -0.30 2.81 -0.44", "H 0.17 3.37 1.17", "H 1.31 3.50 -0.18", "H 2.50 0.57 1.75", "H 2.99 2.16 1.13", "H 1.83 2.05 2.46", "Al -0.36 0.51 -3.44", "H 2.19 1.46 -1.06", "H -2.49 -1.13 -1.06", "H 6.37 1.06 -2.56", "H -1.45 2.54 -2.58", "O 8.03 4.23 -1.79", "H 6.78 6.87 -2.52", "H -4.59 -4.78 -2.56", "H 3.66 -0.41 -2.54", "H 7.24 3.81 -1.42", "O 2.84 1.55 -1.77", "N 6.57 0.70 -3.50", "N 1.29 0.73 -4.33", "N -1.26 2.17 -3.52", "O -5.50 -2.95 -1.77", "O -2.95 -1.58 -1.78", "N -1.46 -0.74 -4.33", "H -4.71 -2.54 -1.40", "H 4.68 2.50 -1.36", "O 5.44 2.92 -1.78", "N 6.96 6.54 -3.48", "Al 7.84 4.86 -3.40", "N -4.39 -5.15 -3.50", "N 3.83 -0.76 -3.49"]}, "run_times": ["the ground state of a slab in VASP, in PBEsol and then r²SCAN and then HSE06, with its answer to a field (159 atoms): 1,216 s on 16 vCPUs (Intel Xeon).", "a core hole of a slab in VASP, in PBEsol and then r²SCAN and then HSE06, 4 runs (159 atoms): 601 to 944 s each on 16 vCPUs (AMD EPYC, Intel Xeon)."]}